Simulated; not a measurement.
{"formula": "LaTe3", "space_group": "Cmcm", "property": "barrier to an atom's migration", "of": {"atom": "La", "mechanism": "interstitial", "path": "the easiest"}, "method": {"name": "r²SCAN+rVV10 in a supercell, on paths from nudged elastic bands in the learned potential PET-MAD", "program": "The DFT code, with UPET 0.3.1 and ASE 3.30 for the paths", "known_error": "For self-interstitials in our tests, plain r²SCAN was within 0.06 eV of the measured barrier in four pure metals, and 0.8 eV above it in platinum."}, "notes": ["The barrier is the least energy, above the lowest form of one isolated interstitial, at which the hops that were found join into an endless path. The energy to make the interstitial, its binding to other defects, and zero-point motion are left out.", "The supercell has 72 atoms and repeats every 13.2 Å, with the crystal's lattice held. The interstitial is neutral, since the crystal is a metal.", "The potential's own figures, the hops' lengths and the size corrections come from structures that the learned potential PET-MAD relaxed and DFT didn't. The potential was trained on r²SCAN.", "Each energy has its own size correction, for the strain between the defect and its periodic copies, which the potential finds in a cell of 288 atoms.", "Fixed settings of the search for hops, unless a run says otherwise: BFGS relaxes the defect's forms to 0.015 eV/Å or for 150 steps, whichever comes first. Each hop is first relaxed halfway along, in up to 5 of the roomiest ways past the atoms in between. Only hops that may bear on a barrier, and a few more, get a band, by one of those ways. Another way gets one only if its middle lies below that band's top, so a lower way can be missed. A band starts with 5 to 9 images between its ends, and has springs of 1 eV/Å² and the improved tangent. FIRE moves it to 0.3 eV/Å or for 25 steps, and then, with its top image climbing and looser limits for the others, to 0.04 eV/Å or for 80 steps. A band that passes a resting place is split there. A top image that hasn't settled is then moved on its own, by BFGS. A hop is given up if its ends relax to other places, if over 0.12 eV/Å is left on its top image, or if an atom jumps over 2.2 Å between images. In a larger cell BFGS relaxes each form and saddle to 0.01 eV/Å or for 110 steps, with a saddle kept from moving along its unstable mode, or along its band if none is found. It counts as lost there if its fastest atom's distance to one of its 4 nearest neighbours changes by over 0.3 Å. Any band still running 120 minutes into the search is stopped, and so is any relaxation at 180 minutes.", "Fixed settings of the denser bands in PET-MAD: up to 12 hops that still have no saddle, and may decide the easiest path or the barrier that was asked for, get such bands from two starts, and keep the lower. Those have 7 to 35 images between their ends, whatever number the run has set, and springs of 5 eV/Å². FIRE moves them whole for up to 250 steps, and only then do their top images climb, by BFGS. They are given up 220 minutes into the search, and in this potential the search's other two limits on time are 180 minutes longer than usual.", "Fixed settings of DFT's correction of a hop: it takes up to 10 quasi-Newton steps, which start from the potential's force constants and move no atom over 0.2 Å. They end once the next is predicted to change the energy by under 0.02 eV, or 0.06 after the last that is allowed, and that change is added. A saddle whose first forces reach 0.15 eV/Å (rms) is also tested by a step off it, if any step is left.", "The values leave out spin–orbit coupling."], "caution": "Some of these results are doubtful; see the notes after them.", "structure": {"cell": {"a": 4.432, "b": 26.629, "c": 4.384}, "sites": [["La", "4c", 0, 0.1693, 0.25], ["Te", "4c", 0, 0.2956, 0.25], ["Te", "4c", 0, 0.5709, 0.25], ["Te", "4c", 0, 0.9295, 0.25]], "relaxed_in": "r²SCAN+rVV10", "starting_structure": "a calculated one from the Materials Project"}, "values": {"barrier_eV": 0.1, "path_crosses_the_crystal": "along c", "hops_calculated_in_DFT": [{"between": "form A and form A", "length_Å": 2.23, "saddle_above_the_lowest_form_eV": 0.1}, {"between": "form A and form B", "length_Å": 2.06, "saddle_above_the_lowest_form_eV": 0.1}, {"between": "form B and form B", "length_Å": 1.75, "saddle_above_the_lowest_form_eV": 0.16}], "energy_above_the_lowest_form_eV": {"form A": 0.0, "form B": 0.05}, "neighbours_of_the_moving_atom": {"at_the_limiting_saddle": "6 Te at 2.98 to 3.25 Å", "nearest_other_atom_there": "Te at 3.56 Å", "nearest_Te_there_had_they_not_moved": "2.18 to 3.11 Å"}, "size_correction_in_the_barrier_eV": 0.01, "by_the_learned_potential_alone": {"barrier_eV": 0.23, "energies_along_the_limiting_hop_without_size_correction_eV": [0.0, 0.05, 0.11, 0.23, 0.12, 0.07, 0.01], "limiting_hop_bows_by_Å": 0.1}}, "ground_state": {"method": "r²SCAN+rVV10", "program": "dft", "energy_above_hull_meV_per_atom": 0, "magnetic_order": "none"}, "notes_on_the_results": {"notes": ["As the potential relaxes it, without DFT, the interstitial can rest in several forms. Form A is at (0.46, 0.01, 0.75), with 5 Te at 2.95 to 3.17 Å. Form B, which is 0.06 eV higher, is at (0.00, 0.01, 0.20), with 5 Te at 2.94 to 3.16 Å, 4 more Te at 3.52 to 3.94 Å and 1 La at 4.40 Å.", "On the potential's interstitial and saddle, r²SCAN+rVV10 found forces of 0.11 eV/Å (rms). Relaxing them in r²SCAN+rVV10 moved atoms by up to 0.10 Å. That took 2 steps for the interstitial and 3 steps for the saddle.", "By the potential alone, on structures that it relaxed and with its size corrections, joining hops into one network in the ac plane takes 0.01 eV more than its own easiest path.", "As the potential relaxes it, form B has equivalent places 0.5 Å apart, which the search counts as one. No saddle was sought for the step between them, so if a network in more directions needs that step, its barrier may be higher.", "Joining hops into one network in all three directions takes 4.25 eV without a size correction, by a calculation that rests partly on structures which only the potential relaxed.", "To the potential this lattice is squeezed, with a mean pressure of 1.0 GPa, which can shift its own values.", "In the supercell the potential has 0.23 eV for the saddle that limits its own easiest path, and on the same structures, with no atom moved, a second potential, PET-OMat, has 0.35 eV.", "The search follows a limited number of forms and hops, and can miss a lower path. Of 4 candidate hops, all were followed to a saddle, and 1 of those proved to be several hops in a row."]}, "run_times": {"this_property": ["The learned potential PET-MAD, relaxations and nudged elastic bands for an interstitial's hops, then single points of the smaller cell in PET-OMat (73 atoms, at least 4 paths, minima and saddles relaxed again with 289 atoms): 3.2 min on 16 vCPUs (Intel Xeon).", "The learned potential PET-MAD, finite-difference Hessian to precondition DFT's steps, 5 runs (73 atoms): 41 to 50 s each on 4 vCPUs (Intel Xeon), summing to 3.9 min.", "r²SCAN+rVV10 single point, 17 runs (73 atoms, 36 k-points): 64 s to 6.4 min each on 16 vCPUs, summing to 46 min.", "Together these used 13 vCPU-hours."]}}